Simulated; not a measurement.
{"formula": "Ca2Rh3Bi4", "space_group": "Fmmm", "property": "magnetic ground state among collinear orders", "method": {"name": "r²SCAN", "program": "dft", "known_error": "On metals with no moment on V to Ni or in an f shell in our tests, it told rightly whether a magnet has a net moment or is an antiferromagnet in 4 of 7, gave moments to 7 of 18 that have no magnetic order, and made weak magnets' moments several times too large. Its competing phases and elements may have used any of our builds. Put on one zero, their energies agreed within 0.13 meV per atom in nine of ten, but about one magnetic run in fifty ended in another state."}, "notes": ["The moments are spins alone, and a site's is that within a sphere whose radius is about 0.4 of its atom's shortest bond.", "A label such as Rh1 counts that element's sites, in the structure's order.", "The values with spin–orbit coupling rest on a further run, with no atom moved and the spins started along c. All the others leave it out.", "The polarisation is averaged over about 0.1 eV.", "The magnetic orders were compared without spin–orbit coupling, which is strong on Rh, and can change which is lowest."], "caution": "Some of these results are doubtful; see the notes after them.", "values": {"magnetic_order": "ferromagnetic", "kind_of_order_is_decided_in_this_method": false, "net_moment_μB_per_formula_unit": 0.73, "magnetisation_T": 0.038, "site_moments_μB": {"Rh1": 0.31, "Rh2": 0.19}, "spin_polarisation_at_fermi_level_percent": 36, "with_spin_orbit": {"sizes_of_spin_moments_μB": {"Rh": 0.24}, "net_spin_moment_μB_per_formula_unit": 0.76}, "without_it_on_the_same_k_points": {"sizes_of_spin_moments_μB": {"Rh": {"from": 0.2, "to": 0.32}}, "net_spin_moment_μB_per_formula_unit": 0.77}, "list_of_orders": [{"order": "parallel spins", "energy_meV_per_magnetic_atom": 0}, {"order": "spins opposed in all of the Rh2–Rh2 pairs at 7.09 Å", "energy_meV_per_magnetic_atom": 2.3}, {"order": "no moments", "energy_meV_per_magnetic_atom": 7.3}]}, "structure": {"cell": {"a": 5.896, "b": 10.548, "c": 14.179}, "sites": [["Ca", "8i", 0, 0, 0.3838], ["Rh", "4a", 0, 0, 0], ["Rh", "8e", 0.25, 0.25, 0], ["Bi", "16m", 0, 0.1598, 0.1489]], "relaxed_in": "r²SCAN", "starting_structure": "a calculated one from the Alexandria database"}, "ground_state": {"method": "r²SCAN", "program": "dft", "energy_above_hull_meV_per_atom": 85}, "notes_on_the_results": {"notes": ["By their coarse meshes of k-points, the list's energies can be several meV off.", "The magnetic order is undecided, since the lowest states are too close to rank with confidence. One of them has opposed spins and no net moment, and the values are for another. DFT often gives a metal weak moments that the real one lacks, so this one's may not be real.", "This is the lowest state found from 11 collinear starts. The list's distances and energies, per Rh, are from rougher runs with fewer k-points, on the structure relaxed from parallel spins. With the two compared states relaxed and with the full k-points, the best other state lies 2.6 meV per Rh higher."]}}